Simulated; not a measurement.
{"formula": "C15H18N2O", "space_group": "P1", "property": "band gap", "method": {"name": "HSE06, without phonons or spin–orbit coupling, but for the values that name the coupling", "program": "dft", "known_error": "In our tests on crystals of molecules or rare-gas atoms, HSE06's gap was 2 to 4.6 eV narrower than our G₀W₀'s and 3.8 narrower than one measured band gap, though 0.3 above one edge of absorption."}, "notes": ["Coordinates of k are in the reciprocal axes of the conventional cell."], "structure": {"cell": {"a": 5.086, "b": 8.707, "c": 14.269, "alpha": 82.56, "beta": 85.84, "gamma": 89.27}, "sites": [["C", "1a", 0, 0, 0], ["C", "1a", 0.0366, 0.6346, 0.5004], ["C", "1a", 0.0578, 0.1956, 0.5213], ["C", "1a", 0.0598, 0.9438, 0.8386], ["C", "1a", 0.1632, 0.846, 0.5614], ["C", "1a", 0.1806, 0.3284, 0.7016], ["C", "1a", 0.2388, 0.7456, 0.4969], ["C", "1a", 0.2236, 0.0928, 0.9853], ["C", "1a", 0.2819, 0.0383, 0.8229], ["C", "1a", 0.3097, 0.9765, 0.5892], ["C", "1a", 0.3188, 0.1977, 0.658], ["C", "1a", 0.3216, 0.4824, 0.1098], ["C", "1a", 0.3629, 0.1118, 0.897], ["C", "1a", 0.3869, 0.6057, 0.9417], ["C", "1a", 0.4326, 0.0676, 0.7277], ["C", "1a", 0.4294, 0.5789, 0.1821], ["C", "1a", 0.4544, 0.3248, 0.2445], ["C", "1a", 0.4717, 0.4979, 0.0143], ["C", "1a", 0.5254, 0.6269, 0.8533], ["C", "1a", 0.5608, 0.7299, 0.1412], ["C", "1a", 0.5593, 0.0572, 0.3362], ["C", "1a", 0.6138, 0.1841, 0.2692], ["C", "1a", 0.6927, 0.5086, 0.318], ["C", "1a", 0.6963, 0.4098, -0.0031], ["C", "1a", 0.7521, 0.5403, 0.8371], ["C", "1a", 0.7788, 0.9557, 0.3335], ["C", "1a", 0.8363, 0.4313, 0.9089], ["C", "1a", 0.842, 0.6714, 0.5665], ["C", "1a", 0.9194, 0.9251, 0.9266], ["C", "1a", 0.9602, 0.024, 0.2646], ["H", "1a", 0.003, 0.2861, 0.7442], ["H", "1a", 0.1545, 0.9875, 0.241], ["H", "1a", 0.1265, 0.4206, 0.6471], ["H", "1a", 0.1143, 0.5126, 0.1006], ["H", "1a", 0.2238, 0.2497, 0.475], ["H", "1a", 0.2098, 0.6731, 0.954], ["H", "1a", 0.3095, 0.3783, 0.7477], ["H", "1a", 0.2908, 0.1506, 0.0421], ["H", "1a", 0.2617, 0.6027, 0.2324], ["H", "1a", 0.2935, 0.3288, 0.3012], ["H", "1a", 0.4211, 0.752, 0.4531], ["H", "1a", 0.3777, 0.0389, 0.3799], ["H", "1a", 0.471, 0.0093, 0.5341], ["H", "1a", 0.4845, 0.2453, 0.6084], ["H", "1a", 0.428, 0.8018, 0.097], ["H", "1a", 0.4558, 0.7108, 0.7975], ["H", "1a", 0.5376, 0.1839, 0.886], ["H", "1a", 0.5253, 0.5275, 0.3692], ["H", "1a", 0.638, 0.094, 0.7378], ["H", "1a", 0.6138, 0.7956, 0.1973], ["H", "1a", 0.6535, 0.619, 0.5895], ["H", "1a", 0.7387, 0.7082, 0.0973], ["H", "1a", 0.7581, 0.3216, 0.0517], ["H", "1a", 0.8089, 0.6144, 0.3041], ["H", "1a", 0.8153, 0.4155, 0.3506], ["H", "1a", 0.7468, 0.8514, 0.9376], ["H", "1a", 0.8059, 0.8472, 0.3778], ["H", "1a", 0.8623, 0.5574, 0.7686], ["H", "1a", 0.8004, 0.8592, 0.6452], ["H", "1a", 0.8895, 0.9857, 0.0685], ["H", "1a", 0.9681, 0.242, 0.1831], ["H", "1a", 0.9542, 0.1188, 0.4817], ["H", "1a", 0.9224, 0.2869, 0.5398], ["H", "1a", 1.0112, 0.3623, 0.8969], ["H", "1a", 1.0002, 0.8822, 0.7824], ["H", "1a", 1.0342, 0.5387, 0.4597], ["O", "1a", 0.3345, 0.3251, 0.156], ["O", "1a", 0.4291, 0.9336, 0.6779], ["N", "1a", 0.1466, 0.109, 0.6073], ["N", "1a", 0.6071, 0.4666, 0.2301], ["N", "1a", 0.8584, 0.1614, 0.2261], ["N", "1a", 0.9209, 0.799, 0.603]], "relaxed_in": "r²SCAN+rVV10", "starting_structure": "a measured one from the Crystallography Open Database"}, "values": {"band_gap_eV": 4.59, "gap_type": "indirect", "valence_top_at": "zone-boundary point k = (0.5, 0.5, 0.5)", "conduction_bottom_at": "zone-boundary point k = (0, 0, 0.5)", "least_direct_gap_eV": 4.86, "least_direct_gap_at": "zone-boundary point k = (0.5, 0, 0)", "band_gap_with_spin_orbit_eV": 4.59}, "ground_state": {"method": "r²SCAN+rVV10", "program": "dft", "energy_above_hull_meV_per_atom": 172, "band_gap_eV": 3.77, "magnetic_order": "none"}, "notes_on_the_results": {"notes": ["Spin–orbit coupling doesn't change the gap in r²SCAN on this structure, and so is taken not to change HSE06's.", "The remaining notes are on the crystal's structure and ground state.", "Its volume ends 7% smaller than in the measured structure from which it began. The calculation leaves out thermal and zero-point expansion."]}, "run_times": {"this_property": ["HSE06 single point with band energies (72 atoms, 12 k-points, bands at 7 k-points): 61 s on 32 vCPUs (Intel Xeon).", "r²SCAN single point, 2 runs (72 atoms): 24 s (20 k-points) and 39 s (60 k-points) on 16 vCPUs (Intel Xeon).", "r²SCAN single point with band energies, 2 runs (72 atoms, 20 k-points): 39 s (bands at 44 k-points) and 92 s (bands at 81 k-points) on 16 vCPUs (Intel Xeon).", "r²SCAN+SOC single point with band energies (72 atoms, 20 k-points, with a search for the band edges over many further k-points): 2.1 min on 16 vCPUs (AMD EPYC).", "Together these used 2.0 vCPU-hours.", "Of these, the runs added for a study of the band edges with spin–orbit coupling (methods run: r²SCAN, r²SCAN+SOC) used 85 vCPU-minutes.", "A calculation may also rest on runs that weren't added for it."]}}